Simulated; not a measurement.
{"formula": "HfO2", "space_group": "P2_1/c", "property": "a dopant's or impurity's charge states, levels and formation energy", "of": {"defect": "interstitial Na"}, "series": ["Guests between the atoms in HfO2 (P2_1/c)", "Na between the atoms in different crystals"], "results": {"r²SCAN": {"method": {"name": "r²SCAN supercell at one k-point, searched from several starting structures in PBEsol, corrected for its size, and set against HSE06's band edges, with the energies of the states that are stable or nearly so from a larger supercell of 144 atoms", "program": "VASP 6.6.1 for the supercells and the alignment of the band edges, and our DFT code for the host's permittivities, gap in HSE06 and competing phases, with our own scripts for the search, the relaxations and the size correction", "known_error": "As it's run here, against 10 measured levels of interstitials (all in Si or Ge), this method was 0.08 eV off on average, or 7% of the gap (18% at worst), where guessing mid-gap is 27% off. Any that it didn't find in the gap (2) count as at its edge. That passed our mark. The tests of the method as it's run here weren't blind: the calculation, and our rules for which values count, were refined after results on those cases had been seen, though nothing was fitted to them. Formation energies were checked only for 8 interstitial 3d metals in Si, and were 0.43 eV (16%) from measured ones on average, and mostly too low.", "formation_energies": "They are VASP's, all raised by 0.05 eV, which is our DFT code's difference from it on single points at a charge of +1, each with its own elements. That is because VASP's PAW files here are lighter."}, "values": {"host_band_gap_in_HSE06_eV": 5.68, "stable_charges": [1, 0], "further_charges_may_be_stable": true, "transition_levels": [{"charges": "+1/0", "above_valence_band_eV": null, "below_conduction_band_eV": null}], "formation_energy_with_fermi_level_at_valence_band_top_eV": {"+1": -1.7, "0": null}, "formation_energy_with_fermi_level_in_mid_gap_eV": 1.14, "growth_for_these_energies": {"favours_the_defect": "most", "chemical_potentials_from_elements_at_0_K_eV": {"Na": 0.0}, "in_equilibrium_with": ["solid Hf₆O (structure by analogy)", "solid Na₂HfO₃ (structure by analogy)"]}, "unpaired_electrons": {"+1": 0, "0": 1}}, "bader_charges": {"method": "Bader's partition of r²SCAN's density in our DFT code, on VASP's structures and spins, in units of e. They are usually much smaller than formal charges.", "by_the_cell's_charge": {"+1": {"guest": 0.82, "nearest_neighbours": [{"element": "Hf", "count": 1, "mean_charge": 2.69, "in_the_perfect_crystal": 2.73}, {"element": "O", "count": 5, "mean_charge": -1.38, "in_the_perfect_crystal": -1.35}]}}}, "second_code": {"method": "Our DFT code repeated the stable states in r²SCAN as single points on VASP's structures and spins, with its own PAW files and its own energies of the elements. It then searched each for a lower electronic state, with the spin free and the atoms held. The structures, the band edges, any change in a larger supercell and any hydrogen-like estimate are taken from the first calculation, so those aren't checked. For a localised carrier only the closed shell at its structure was repeated, since its energy is taken from that.", "formation_energy_from_the_elements_in_mid_gap": {"VASP_eV": 1.09, "dft_eV": 1.14, "difference_as_percent": 4.6}, "search_by_charge": {"+1": "It found no state more than 0.05 eV lower."}}}, "HSE06": {"method": {"name": "HSE06 supercell at one k-point, with the atoms relaxed from where r²SCAN left them after a search in PBEsol, and also from where the other hybrid did, and corrected for its size, with r²SCAN's changes of energy in a larger supercell of 144 atoms", "program": "Our DFT code, after the semilocal runs in VASP 6.6.1, with our own scripts for the search, the relaxations and the size correction", "known_error": "As it's run here, against 9 measured levels of interstitials (all in Si or Ge), this method was 0.13 eV off on average, or 12% of the gap (28% at worst), where guessing mid-gap is 26% off. Any that it didn't find in the gap (2) count as at its edge. That missed our pass mark, since it lacked over a fifth of the levels. It gave no value for 1 more. The tests of the method as it's run here weren't blind: the calculation, and our rules for which values count, were refined after results on those cases had been seen, though nothing was fitted to them."}, "values": {"host_band_gap_eV": 5.72, "stable_charges": [1, 0], "further_charges_may_be_stable": true, "transition_levels": [{"charges": "+1/0", "above_valence_band_eV": 5.44, "below_conduction_band_eV": 0.29}], "capture_of_a_carrier": {"charge_before": 0, "captures": "hole", "zero_phonon_line_eV": 5.44, "relaxation_energy_eV": 0.94, "mean_phonon_energy_meV": 65, "huang_rhys_factor": 14.5, "classical_barrier_to_nonradiative_capture_eV": 5.39, "emission_peak_if_radiative_eV": 4.5, "emission_width_at_300_K_eV": 0.63}}}, "DD-RSH-CAM": {"method": {"name": "DD-RSH-CAM supercell at one k-point, with the atoms relaxed from where r²SCAN left them after a search in PBEsol, and corrected for its size, with r²SCAN's changes of energy in a larger supercell of 144 atoms", "program": "Our DFT code, after the semilocal runs in VASP 6.6.1, with our own scripts for the search, the relaxations and the size correction", "known_error": "As it's run here, against 9 measured levels of interstitials (all in Si or Ge), this method was 0.23 eV off on average, or 20% of the gap (54% at worst), and mostly too high, where guessing mid-gap is 26% off. Any that it didn't find in the gap (2) count as at its edge. That missed our pass mark, since it lacked over a fifth of the levels. It gave no value for 1 more. The tests of the method as it's run here weren't blind: the calculation, and our rules for which values count, were refined after results on those cases had been seen, though nothing was fitted to them."}, "values": {"host_band_gap_eV": 6.84, "stable_charges": [1, 0], "further_charges_may_be_stable": true, "transition_levels": [{"charges": "+1/0", "above_valence_band_eV": 6.22, "below_conduction_band_eV": 0.62}], "capture_of_a_carrier": {"charge_before": 0, "captures": "hole", "zero_phonon_line_eV": 6.22, "relaxation_energy_eV": 1.02, "mean_phonon_energy_meV": 66, "huang_rhys_factor": 15.4, "classical_barrier_to_nonradiative_capture_eV": 6.61, "emission_peak_if_radiative_eV": 5.2, "emission_width_at_300_K_eV": 0.66}}}}, "agreement": "The functionals r²SCAN, HSE06 and DD-RSH-CAM agree that this defect can turn positive (a donor level), and that it is stable at a charge of +1 and 0. A level counts here however deep it is, and needn't dope the crystal. Further charges may be stable in each. The one level that can be compared is (+1/0): HSE06 and DD-RSH-CAM put it 95% and 91% of the way up their gaps, and differ by 4% of the gap. Levels that aren't settled in r²SCAN are left out of this comparison, and may differ more. These results aren't independent: the hybrids start from r²SCAN's structures and spins, or from each other's, and try no other charge, and r²SCAN takes HSE06's band edges.", "formation_energy_from_the_elements_in_mid_gap": {"about": "The guest comes from its element at 0 K, and any atom that it replaces returns to its own, so no compound limits their chemical potentials. The Fermi level is in the middle of HSE06's gap, and each method has its own lowest charge there. The elements have r²SCAN's structures and magnetic orders in each method, but for weak moments and moves worth under 0.05 eV, and any change that r²SCAN found in a larger supercell is added in each. Unless it's noted otherwise, the r²SCAN and rev-vdW-DF2 values are VASP's, shifted by our DFT code's difference from it on single points in r²SCAN. The HSE06 value comes from the same code and supercells as its levels, with no dispersion forces. The rev-vdW-DF2 value comes from single points in VASP on r²SCAN's structures and spins, at each charge within 0.5 eV of the lowest in r²SCAN. HSE06's and rev-vdW-DF2's formation energies haven't been checked against measurements.", "r²SCAN": {"program": "VASP, shifted towards our DFT code", "charge": 1, "energy_eV": 1.14}, "HSE06": {"program": "our DFT code", "charge": 1, "energy_eV": 1.34, "by_charge_with_fermi_level_at_valence_band_top_eV": {"+1": -1.52, "0": 3.92}}, "rev-vdW-DF2": {"program": "VASP, shifted towards our DFT code", "charge": 1, "energy_eV": 1.31}, "agreement": {"on_the_sign": "they agree", "spread_eV": 0.2, "spread_as_percent_of_the_mean_size": 16}}, "explaining_quantities": {"about": "These are for the first supercell, and the charges that came out stable, except those whose energy is only an estimate. Each functional relaxes from the last one's structure, and stops once it's predicted to gain under 8 meV more (16 in r²SCAN, after its first step), so distances may be a few hundredths of an Å off its own minimum, or still the last one's. One k-point can split bonds that should be equal, by as much as 6% for a soft centre in a narrow gap, and so a splitting of that size doesn't show a real distortion. A guest's move off its site may be false too. Orbitals are Kohn–Sham ones at the supercell's one k-point, which misses the band edges, and count from that functional's own valence-band top with no correction for the cell's charge, so they aren't transition levels. The nearest atoms needn't all be bonded.", "host_band_edges_on_r²SCAN's_structure_with_the_mean_potentials_aligned": {"r²SCAN": {"valence_band_top_eV": 0.0, "conduction_band_bottom_eV": 4.55}, "HSE06": {"valence_band_top_eV": -0.7, "conduction_band_bottom_eV": 4.98}}, "host_static_permittivity_in_r²SCAN_principal_values": [14.6, 18.2, 20.1], "r²SCAN": {"moments_and_shares": "within VASP's atomic spheres", "by_charge": {"+1": {"no_atom_moved_in_this_functional": true, "nearest_atoms_Å": {"O": [2.04, 2.04, 2.14, 2.21, 2.23], "Hf": [2.44]}, "largest_move_of_a_host_atom_Å": 0.25, "the_cell's_moment_μB": 0, "highest_filled_orbital": {"eV": -0.12, "percent_on_the_guest": 0}, "lowest_empty_orbital": {"eV": 4.76, "percent_on_the_guest": 0}}, "0": {"is_settled": false, "nearest_atoms_Å": {"O": [2.05, 2.06, 2.16, 2.18, 2.19], "Hf": [2.45]}, "largest_move_of_a_host_atom_Å": 0.32, "percent_of_the_trapped_carrier_on_the_guest": 0}}}, "HSE06": {"moments_and_shares": "Hirshfeld's and Voronoi's, in our DFT code", "by_charge": {"+1": {"nearest_atoms_Å": {"O": [2.03, 2.04, 2.14, 2.21, 2.24], "Hf": [2.44]}, "largest_move_of_a_host_atom_Å": 0.25, "the_cell's_moment_μB": 0, "highest_filled_orbital": {"eV": -0.11, "percent_on_the_guest": 0}, "lowest_empty_orbital": {"eV": 5.95, "percent_on_the_guest": 1}}, "0": {"nearest_atoms_Å": {"O": [2.04, 2.06, 2.16, 2.17, 2.19], "Hf": [2.47]}, "largest_move_of_a_host_atom_Å": 0.33, "the_cell's_moment_μB": 1, "moment_on_the_guest_μB": 0.01, "highest_filled_orbital": {"eV": 4.75, "percent_on_the_guest": 1}, "lowest_empty_orbital": {"eV": 5.95, "percent_on_the_guest": 1}}, "-1": {"is_settled": false, "nearest_atoms_Å": {"O": [2.04, 2.08, 2.14, 2.16, 2.16], "Hf": [2.49]}, "largest_move_of_a_host_atom_Å": 0.43, "the_cell's_moment_μB": 0, "highest_filled_orbital": {"eV": 4.81, "percent_on_the_guest": 1}, "lowest_empty_orbital": {"eV": 5.93, "percent_on_the_guest": 1}}}}, "DD-RSH-CAM": {"moments_and_shares": "Hirshfeld's and Voronoi's, in our DFT code", "by_charge": {"+1": {"nearest_atoms_Å": {"O": [2.02, 2.04, 2.14, 2.19, 2.25], "Hf": [2.43]}, "largest_move_of_a_host_atom_Å": 0.24, "the_cell's_moment_μB": 0, "highest_filled_orbital": {"eV": -0.12, "percent_on_the_guest": 0}, "lowest_empty_orbital": {"eV": 7.06, "percent_on_the_guest": 1}}, "0": {"nearest_atoms_Å": {"O": [2.03, 2.06, 2.15, 2.16, 2.19], "Hf": [2.46]}, "largest_move_of_a_host_atom_Å": 0.33, "the_cell's_moment_μB": 1, "moment_on_the_guest_μB": 0.01, "highest_filled_orbital": {"eV": 5.15, "percent_on_the_guest": 1}, "lowest_empty_orbital": {"eV": 7.04, "percent_on_the_guest": 1}}, "-1": {"is_settled": false, "nearest_atoms_Å": {"O": [2.03, 2.08, 2.12, 2.13, 2.17], "Hf": [2.48]}, "largest_move_of_a_host_atom_Å": 0.41, "the_cell's_moment_μB": 0, "highest_filled_orbital": {"eV": 5.19, "percent_on_the_guest": 0}, "lowest_empty_orbital": {"eV": 7.06, "percent_on_the_guest": 0}}}}}, "structure": {"host": {"relaxed_in": "r²SCAN", "relaxed_by": "our DFT code", "cell": {"a": 5.113, "b": 5.182, "c": 5.295, "beta": 99.47}, "sites": [["Hf", "4e", 0.2237, 0.0419, 0.2917], ["O", "4e", 0.052, 0.7423, 0.5215], ["O", "4e", 0.4299, 0.1661, 0.6561]], "starting_structure": "a measured one from the Crystallography Open Database"}, "defect_in_r²SCAN": {"supercell_vectors_Å": [[5.978, -5.182, -5.23], [5.978, 5.182, -5.23], [3.385, 0.0, 10.441]], "the_16_nearest_atoms_from_the_guest_by_charge_Å": {"+1": [["O", 1.11, 1.59, -0.62], ["O", 0.55, -1.17, -1.58], ["O", -1.81, 1.03, 0.46], ["O", -0.02, -1.91, 1.12], ["O", 0.53, 0.64, 2.07], ["Hf", -1.29, -0.47, 2.02], ["Hf", 2.32, -0.01, -1.35], ["O", -2.29, -1.46, 0.2], ["O", -1.32, 1.09, -2.15], ["Hf", -0.74, -2.65, -0.8], ["Hf", -0.71, 2.66, -0.83], ["Hf", 1.76, 2.17, 1.37], ["O", 2.83, -1.45, 0.16], ["Hf", -2.97, 0.0, -1.22], ["O", 0.05, 3.24, 1.07], ["O", -1.84, -1.56, -2.41]], "0, not settled": [["O", 1.08, 1.61, -0.66], ["O", 0.53, -1.11, -1.65], ["O", -1.84, 1.07, 0.37], ["O", 0.0, -1.92, 1.03], ["O", 0.54, 0.66, 2.02], ["Hf", -1.36, -0.49, 1.98], ["Hf", 2.3, 0.04, -1.42], ["O", -2.31, -1.43, 0.12], ["O", -1.33, 1.13, -2.23], ["Hf", -0.74, -2.62, -0.87], ["Hf", -0.74, 2.69, -0.89], ["Hf", 1.74, 2.19, 1.33], ["O", 2.82, -1.42, 0.08], ["Hf", -2.97, 0.04, -1.29], ["O", 0.02, 3.25, 1.02], ["O", -1.84, -1.52, -2.49]]}}}, "notes": {"on all the methods": ["Charges from +1 to −1 were calculated, in a supercell of 72 atoms whose images lie 9.5 Å apart. There, at one mean-value k-point, away from Γ, VASP relaxed 21 defect structures with PBEsol, and then, with r²SCAN, the best at each charge that the defect held. A relaxation stops, often at its first step in the second functional, once it is predicted to gain under 4 meV more in the first or 8 meV in the second (16 after its first step), and that gain is counted. One that runs out of steps may have up to 50 meV left. The size correction (after Kumagai and Oba) uses a static permittivity of 15 to 20 by axis. Of the structures in PBEsol, 4 began from random places, at a charge of +1. Where PBEsol left other forms near the best there, the lowest few were relaxed in r²SCAN too. That stage found no clearly lower state that is counted.", "Only its likeliest places and some random ones were calculated, so a lower one may have been missed.", "A guest that takes a host atom's site, and leaves that atom between the others, can count as this defect too, but the search often misses such forms. The values aren't compared with those of the two as separate defects, which may cost less.", "Only the nearest neighbours are listed, so longer bonds may be left out.", "Every value leaves out spin–orbit coupling, which in r²SCAN hardly changes the host's gap.", "The host was relaxed with its symmetry kept. On a coarser k-mesh that both codes took, VASP's gap with the supercell's PAW files differs from our DFT code's in HSE06 by −0.087 eV (−1.5%), and in DD-RSH-CAM by −0.165 eV (−2.4%). The conduction-band bottom is set by our DFT code's gap, so depths below it from VASP's cells would change by as much against VASP's own.", "DD-RSH-CAM's share of exact exchange comes from the electronic permittivity in r²SCAN, and wasn't made self-consistent. Fitted to the screening in the random-phase approximation on r²SCAN's bands, its inverse range is 1.51 Å⁻¹.", "The search can still miss a lower structure. In 91 settled defects of a random sample, twelve further random starting structures at each charge that they held lowered the least energy at some Fermi level by over 0.1 eV in 11, in r²SCAN's first supercell. The median of those falls was 0.4 eV (17% of the gap), and the largest 1.9 eV. Counting unstable charges too, 27 of 424 states fell by over 0.1 eV. This record's values include no such further random structures.", "To scale any error here, 0.1 eV is 1.8% of this crystal's gap in HSE06. The tests and other runs of ours that the methods' notes cite mostly used earlier builds of the programs."], "on r²SCAN": ["Aligned by the mean electrostatic potential, HSE06's valence-band top lies 0.70 eV below r²SCAN's, and its conduction-band bottom 0.43 eV above r²SCAN's, whose gap is 4.55 eV with the supercell's settings. Unless it is said below, a deep level stays put while those edges move, so its depth changes by that edge's shift.", "With r²SCAN, VASP also relaxed the states that are stable or nearly so in a larger supercell, of 144 atoms whose images lie 12.4 Å apart, and corrected them likewise. That changed their energies by −0.02 eV at +1 and 0.00 eV at 0 with the electron trapped. The results include those changes, while the structures and the relaxation that follows a capture are the first cell's. Any other charge takes the change of the nearest one that was repeated without a trapped carrier. Counting from the valence-band top, the first cell alone gave (+1/0) at 5.13 eV. Not all of that is settled.", "It isn't known whether the defect can turn negative.", "At a charge of +1, it has 5 O at 2.04 to 2.23 Å and 1 Hf at 2.44 Å. At a charge of 0 the defect has the localised electron. 45% of its orbital is on one Hf, with 22% in all on two more Hf nearby. The first Hf's 7 bonds to O, of 2.05 to 2.30 Å, change by between −0.01 and +0.08 Å.", "The following capture's numbers are only for information, and aren't settled, since the energy of one of its two charges isn't. At a charge of 0 the defect can capture a hole from the valence-band top, which frees 5.15 eV. The atoms then move, by 1.9 amu^½ Å in mass-weighted distance, and give 0.78 eV to phonons, so the emission peaks at 4.37 eV. Of that relaxation, 0.32 eV is the correction for the cell's size, mostly for the ions' polarisation beyond it. The motion and its forces are only those within the cell. By the forces that set off that motion, the phonons' mean energy is 65 meV, and so the Huang–Rhys factor is 12. That makes the band 0.53 eV wide at half its height in the cold, and 0.57 eV at 300 K. The two states' parabolas cross 6.1 eV up, which is the classical barrier to capture without light. Any error in HSE06's gap passes into these energies.", "At a charge of 0 the electron is loosely trapped. In our tests such ones came out up to 1.1 eV deeper than in HSE06, so that charge's energy and levels aren't settled.", "These numbers aren't settled, and are only for information. With the Fermi level at the valence-band top, the formation energy came out at 3.45 eV at a charge of 0. A localised carrier's energy is from an orbital of the distorted cell without it, and moves with its band edge from r²SCAN to HSE06. Counted from the valence-band top, the runs put the level (+1/0) at 5.15 eV.", "O₂ is taken as no richer than at 1000 K and 1 bar, and all else is at 0 K. With the Fermi level less than 1.70 eV above the valence-band top its energy is below zero, so it would form until it had pushed the Fermi level back.", "HSE06 often makes so wide a gap too narrow, by a few tenths of an eV or, in the widest, by over 2 eV, so levels may lie further from one edge or both than is given, and one just inside the true gap may be missed. The edges' error also passes into the formation energies of charged states, and of those with a shallow or localised carrier.", "The chemical potentials rest on energies at 0 K in r²SCAN, by our DFT code, of the elements, the host and any competing phases, each relaxed within its symmetry and searched for lower magnetic states in small cells. Those phases were picked from lists of known and predicted crystals by earlier calculations and learned potentials' estimates, so one may have been missed. Unmeasured cells that seem to be only the host with a little of the guest weren't counted.", "The potentials depend on a compound of which our lists have no measured structure. If it isn't really so stable, the defect would usually cost less."], "on HSE06": ["Our DFT code then relaxed the perfect cell and five of the defect's structures in HSE06, on the same lattice. The perfect cell's atoms hardly moved. The valence-band top and the gap of 5.72 eV are HSE06's by our DFT code for the crystal's own cell, whose atoms were relaxed likewise, but on a k-mesh and with its symmetry kept. That widened the gap by 0.04 eV.", "A charge more negative than 0 would be unusual for this defect, and isn't counted.", "At each structure's end our DFT code searched for a lower electronic state, with the net spin free. The atoms were held in that search, so it can miss a state that is lower only once they have moved. For the states that count it found none more than 0.03 eV lower.", "At a charge of 0 the defect was also relaxed from the structure and spin that it has in DD-RSH-CAM, which gave no clearly lower state that it holds tightly.", "With r²SCAN, VASP also relaxed the states that are stable or nearly so in a larger supercell, of 144 atoms whose images lie 12.4 Å apart, and corrected them likewise. That changed their energies by −0.02 eV at +1 and 0.00 eV at 0. HSE06 wasn't run in that cell, and its energies at those charges are given the same changes. Any other charge takes the change of the nearest one that was repeated without a trapped carrier. Where its own electron is spread and not trapped, that state takes the change of the one without it.", "As the Fermi level rises through the gap, the defect's charge seems to go from +1 to 0, then −1. (+1/0) lies 5.44 eV above the valence-band top and 0.29 eV below the conduction-band bottom. (0/−1) isn't settled, and came out 5.53 eV above the valence-band top and 0.19 eV below the conduction-band bottom.", "Counting from the valence-band top, the study from r²SCAN's energies, in HSE06's gap of 5.68 eV on r²SCAN's structure, has (+1/0) at 5.15 eV. That study's energy at a charge of 0 isn't plain r²SCAN's, whose self-interaction tends to spread a carrier. The trapped electron's energy is taken from its orbital, as calculated in the same structure without that carrier. Not all of that study's levels are settled.", "At a charge of +1, it has 5 O at 2.03 to 2.24 Å and 1 Hf at 2.44 Å. At a charge of 0, with one unpaired electron and 53% of the atoms' spin on two Hf, it has 5 O at 2.04 to 2.19 Å and 1 Hf at 2.47 Å. At a charge of −1, it has 5 O at 2.04 to 2.16 Å.", "The defect's own relaxation in HSE06 gained 0.00 eV at +1, 0.03 eV at 0 and 0.04 eV at −1. With self-interaction taken out, the study in r²SCAN traps an electron 0.53 eV from the conduction-band bottom, at a charge of 0. Methods can differ by half an eV or more on such a carrier, even on one structure.", "At a charge of 0 the defect can capture a hole from the valence-band top, which frees 5.44 eV. The atoms then move, by 2.2 amu^½ Å in mass-weighted distance, and give 0.94 eV to phonons, so the emission peaks at 4.50 eV. Of that relaxation, 0.31 eV is the correction for the cell's size, mostly for the ions' polarisation beyond it. The motion and its forces are only those within the cell. By the forces that set off that motion, the phonons' mean energy is 65 meV, and so the Huang–Rhys factor is 14. That makes the band 0.58 eV wide at half its height in the cold, and 0.63 eV at 300 K. The two states' parabolas cross 5.4 eV up, which is the classical barrier to capture without light. Any error in HSE06's gap passes into these energies. Stiff modes rule the phonons' mean energy, so the Huang–Rhys factor is a lower bound. This hybrid's light, as it's calculated here, wasn't checked against measurement.", "At a charge of −1 the defect has more electrons than its kind usually holds. The extra electrons may be trapped on the host's atoms beside it, and no run shows whether they would be lower if trapped far away.", "No starting structure put a second electron into the first one's distortion, so a state with two may lie lower than any here, which would deepen its level or add one.", "HSE06 often makes so wide a gap too narrow, by a few tenths of an eV or, in the widest, by over 2 eV, so levels may lie further from one edge or both than is given, and one just inside the true gap may be missed."], "on DD-RSH-CAM": ["Our DFT code then relaxed the perfect cell and four of the defect's structures in DD-RSH-CAM, on the same lattice. The perfect cell's atoms moved by up to 0.02 Å, which gained 0.04 eV, and the defect's structures were given the same moves beforehand. The valence-band top and the gap of 6.84 eV are DD-RSH-CAM's by our DFT code for the crystal's own cell, whose atoms were relaxed likewise, but on a k-mesh and with its symmetry kept. That widened the gap by 0.09 eV. DD-RSH-CAM's share of exact exchange falls from 100% at short range to 22% at long range, which is the inverse of the crystal's electronic permittivity, and is half way between at 0.3 Å. Where a band edge is made of d levels whose shell isn't full, DD-RSH-CAM's gap can be far too wide: by 1 to 3 eV in the monoxides from MnO to NiO (Liu et al., 2020, J. Phys.: Condens. Matter 32, 015502). In our tests it is 0.7 eV too wide in TiO₂, whose shell is empty, and in LiCoO₂, whose cobalt has no moment, it is 6.5 eV where HSE06 gives 4.2.", "A charge more negative than 0 would be unusual for this defect, and isn't counted.", "At each structure's end our DFT code searched for a lower electronic state, with the net spin free. The atoms were held in that search, so it can miss a state that is lower only once they have moved. For the states that count it found none more than 0.03 eV lower.", "With r²SCAN, VASP also relaxed the states that are stable or nearly so in a larger supercell, of 144 atoms whose images lie 12.4 Å apart, and corrected them likewise. That changed their energies by −0.02 eV at +1 and 0.00 eV at 0. DD-RSH-CAM wasn't run in that cell, and its energies at those charges are given the same changes. Any other charge takes the change of the nearest one that was repeated without a trapped carrier. Where its own electron is spread and not trapped, that state takes the change of the one without it.", "As the Fermi level rises through the gap, the defect's charge seems to go from +1 to 0, then −1. (+1/0) lies 6.22 eV above the valence-band top and 0.62 eV below the conduction-band bottom. (0/−1) isn't settled, and came out 6.29 eV above the valence-band top and 0.55 eV below the conduction-band bottom.", "Counting from the valence-band top, the study from r²SCAN's energies, in HSE06's gap of 5.7 eV, has (+1/0) at 5.15 eV. That puts (+1/0) 0.53 eV below HSE06's conduction-band bottom. That study's energy at a charge of 0 isn't plain r²SCAN's, whose self-interaction tends to spread a carrier. The trapped electron's energy is taken from its orbital, as calculated in the same structure without that carrier. Not all of that study's levels are settled.", "At a charge of +1, it has 5 O at 2.02 to 2.25 Å and 1 Hf at 2.43 Å. At a charge of 0, with one unpaired electron and 53% of the atoms' spin on two Hf, it has 5 O at 2.03 to 2.19 Å and 1 Hf at 2.46 Å. At a charge of −1, it has 5 O at 2.03 to 2.17 Å.", "The defect's own relaxation in DD-RSH-CAM gained 0.01 eV at +1, 0.03 eV at 0 and 0.10 eV at −1. With self-interaction taken out, the study in r²SCAN traps an electron 0.53 eV from the conduction-band bottom, at a charge of 0. Methods can differ by half an eV or more on such a carrier, even on one structure.", "At a charge of 0 the defect can capture a hole from the valence-band top, which frees 6.22 eV. The atoms then move, by 2.2 amu^½ Å in mass-weighted distance, and give 1.02 eV to phonons, so the emission peaks at 5.20 eV. Of that relaxation, 0.33 eV is the correction for the cell's size, mostly for the ions' polarisation beyond it. The motion and its forces are only those within the cell. By the forces that set off that motion, the phonons' mean energy is 66 meV, and so the Huang–Rhys factor is 15. That makes the band 0.61 eV wide at half its height in the cold, and 0.66 eV at 300 K. The two states' parabolas cross 6.6 eV up, which is the classical barrier to capture without light. Any error in DD-RSH-CAM's gap passes into these energies. Stiff modes rule the phonons' mean energy, so the Huang–Rhys factor is a lower bound. This hybrid's light, as it's calculated here, wasn't checked against measurement.", "At a charge of −1 the defect has more electrons than its kind usually holds. The extra electrons may be trapped on the host's atoms beside it, and no run shows whether they would be lower if trapped far away.", "No starting structure put a second electron into the first one's distortion, so a state with two may lie lower than any here, which would deepen its level or add one."]}, "run_times": ["HSE06 single point, with a search for lower states, in our DFT code (72 atoms): 16 s on one H200.", "HSE06 relaxation, with a search for lower states, in our DFT code, 3 runs (72 to 73 atoms): 21 to 33 s each on one H100.", "HSE06 band edges of the host in our DFT code (12 atoms): 18 s on 16 vCPUs (AMD EPYC).", "HSE06 relaxation of the host's own cell in our DFT code (12 atoms): 77 s on 8 vCPUs (AMD EPYC).", "HSE06 band edges of the host in our DFT code (12 atoms): 34 s on 8 vCPUs (AMD EPYC).", "HSE06 relaxation, with a search for lower states, in our DFT code, 3 runs (73 atoms): 20 to 35 s each on one H200.", "DD-RSH-CAM single point, with a search for lower states, in our DFT code, 2 runs (72 to 73 atoms): 15 to 35 s each on one H100.", "DD-RSH-CAM relaxation, with a search for lower states, in our DFT code, 3 runs (72 to 73 atoms): 17 to 41 s each on one H200.", "DD-RSH-CAM band edges of the host in our DFT code (12 atoms): 44 s on 16 vCPUs (AMD EPYC).", "DD-RSH-CAM relaxation of the host's own cell in our DFT code (12 atoms): 110 s on 8 vCPUs (AMD EPYC).", "DD-RSH-CAM band edges of the host in our DFT code (12 atoms): 155 s on 8 vCPUs (Intel Xeon).", "DD-RSH-CAM relaxation, with a search for lower states, in our DFT code, 2 runs (73 atoms): 55 to 57 s each on one H100.", "HSE06 single point, with a search for lower states, in our DFT code (73 atoms): 15 s on one H100.", "DD-RSH-CAM relaxation, with a search for lower states, in our DFT code (73 atoms): 2,645 s on 8 vCPUs (Intel Xeon).", "HSE06 single point of a reference in our DFT code (1 atoms): 18 s on 8 vCPUs (AMD EPYC).", "r²SCAN single point, with a search for lower states, in our DFT code, 3 runs (72 to 73 atoms): 45 to 64 s each on 8 vCPUs (AMD EPYC).", "r²SCAN single point of a reference in our DFT code (1 atoms): 4 s on 8 vCPUs (AMD EPYC)."]}